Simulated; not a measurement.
{"formula": "Fe5IrPt4", "space_group": "Pmmm", "property": "orbital make-up of the electronic states", "method": {"name": "r²SCAN, with Löwdin's projections of the states", "program": "our DFT code", "known_error": "In our tests on 61 crystals, our DFT code and VASP agreed within 0.05 eV on a centre and 1 point on a share nine times in ten, but another choice of orbitals often changes a share by 10 to 60% of itself, and typically moves a centre by 0.1 eV, or by 0.3 for an early metal's d and 0.7 for a metal's p."}, "notes": ["Our DFT code projects the states on free atoms' orbitals, made orthogonal by Löwdin's method, and our own script averages over energy, so counts and shares are approximate.", "A shell's centre is the mean energy of the middle 80% of its filled states, over all its element's atoms, and its marks are the means around their 10% and 90% points. Its count includes its share of the bonds, so a formally empty shell has one too.", "Energies are from the Fermi level, and states are counted down to −12 eV. A shell may have gaps between its marks, so its centre is a mean and needn't be a level. Weight in a distant band can pull a mark far out, and the centre too.", "Densities of states are of both spins, and are converged to about 5%, except beside narrow peaks and in dips. Those at the Fermi level are averaged over about 0.1 eV, so beside a steep edge they take in its tail.", "The rest of the states lies in shells that aren't named, such as most elements' outer s, or in no orbital, as between the atoms. Most metals' empty p shells aren't projected on, so their neighbours' counts and shares take in part of that weight.", "These states are calculated without spin–orbit coupling, which would split Ir 5d and Pt 5d.", "The remaining notes are on the crystal's structure and ground state.", "r²SCAN puts the magnetic metals Cr, Fe and Co too low in energy beside many of their compounds, so one that has been made can seem unstable, most of all where that element is among its competing phases.", "r²SCAN can give a metal moments that are too large, or that the real one lacks, and can choose the wrong order."], "structure": {"cell": {"a": 2.779, "b": 3.572, "c": 13.903}, "sites": [["Fe", "1a", 0, 0, 0], ["Fe", "2q", 0, 0, 0.2018], ["Fe", "2q", 0, 0, 0.4048], ["Ir", "1h", 0.5, 0.5, 0.5], ["Pt", "2t", 0.5, 0.5, 0.1004], ["Pt", "2t", 0.5, 0.5, 0.301]], "relaxed_in": "r²SCAN", "starting_structure": "a calculated one from the Alexandria database"}, "values": {"filled_shells": {"Fe 3d": {"electrons_per_atom": 6.5, "centre_eV": -3.86, "lower_mark_eV": -6.0, "upper_mark_eV": -1.2}, "Ir 5d": {"electrons_per_atom": 8.1, "centre_eV": -3.42, "lower_mark_eV": -6.0, "upper_mark_eV": -1.1}, "Pt 5d": {"electrons_per_atom": 9.0, "centre_eV": -4.17, "lower_mark_eV": -6.4, "upper_mark_eV": -1.8}}, "states_at_the_fermi_level_per_eV_per_atom": 0.4, "mean_states_per_eV_per_atom_in_ranges_from_the_fermi_level": {"−1.5 to 0 eV": 0.61, "−0.3 to 0 eV": 0.46, "0 to 0.3 eV": 0.36, "0 to 1.5 eV": 1.25}, "shares_at_the_fermi_level_percent": {"Fe 3d": 56, "Pt 5d": 21, "Ir 5d": 9, "the rest": 15}, "states_at_the_fermi_level_per_eV_per_atom_of_its_element": {"Fe 3d": 0.45, "Ir 5d": 0.34, "Pt 5d": 0.21}}, "ground_state": {"method": "r²SCAN", "program": "our DFT code", "energy_above_hull_meV_per_atom": 12, "magnetic_order": "antiferromagnetic"}, "notes_on_the_results": {"notes": ["Within 1.5 eV of the Fermi level the density of states, per eV and atom and averaged over about 0.1 eV, is highest (1.96) at +0.95 eV. It stays above half of that from +0.33 to +1.33 eV. Within 1.5 eV of the Fermi level it is lowest (0.33) at +0.15 eV."]}, "run_times": {"this_property": ["Our DFT code, r²SCAN single point with density of states (20 atoms, 8×8×8 k-mesh, 15×15×15 k-mesh for the density of states, spin-polarised): 3.4 min on 16 vCPUs (AMD EPYC)."]}}